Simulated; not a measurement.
{"material": "amorphous Hf₂La₂O₇ on Si₃Ge", "family": "amorphous insulators on silicon, germanium and other cubic channels", "design": {"channel": "Si3Ge", "host": "Hf", "guest": "La", "share": 0.5, "nitrogen": 0}, "what": "one periodic stack of amorphous Hf₂La₂O₇ and Si₃Ge(001), with two interfaces", "formula": "Hf20La20Ge24O86Si64", "method": "A stack is periodic, with two abrupt interfaces on Si₃Ge(001), and has no native oxide, interlayer, hydrogen or fixed charge. The insulator has just enough extra anions to take the electrons of the faces' cut bonds. The channel is an unstrained, ordered cell of eight atoms, and not a random alloy. The insulator was melted and quenched between the faces by the learned potential PET-MAD, with every mass set to 25 u, under restraints that keep the channel whole, its back bonds free of anions, the anions apart and the film unpolarised. Then r²SCAN relaxed it for up to about eight steps at one k-point, with the channel's inner planes held, and lined up the two sides by the potentials at their atoms. The insulator's edges are medians over 6 cells of the glass alone, which PET-MAD quenched and r²SCAN relaxed. They are from PBE0 with 1/ε∞ of exact exchange, in one snapshot of PET-MAD's zero-point and 300 K vibrations. The channel's edges are HSE06's at r²SCAN's lattice, with the valence edge raised as spin–orbit coupling raises r²SCAN's. The code is our DFT code, but for the channel's lattice and spin–orbit shift and the glass's ε∞, which are VASP's.", "check_against_measurements": {"summary": "This method failed its check, against internal photoemission from one group on 12 channels and photoemission from seven groups on silicon. Between channels, a change in the insulator's conduction edge over the channel's valence edge was 0.68 eV off (root mean square), where 0.5 was allowed and predicting no change gives 0.70. A change of insulator was 0.69 eV off for electrons, against 0.64, and 0.87 for holes, against 0.92. Without silica, both were about twice as far off as predicting no change. Against internal photoemission, the conduction edges of insulators other than silica lay 0.5 eV too low on silicon, on average, and 0.5 eV too high on germanium. Barriers for holes were 0.7 eV too high on average, and Al₂O₃'s and HfO₂'s on silicon 0.9 to 2.3 eV too high. Nine of the alloy channels weren't compared, SiGe among them. The channel's gap, which the barrier for electrons subtracts, is unchecked, as are the density, the permittivity and the bonds.", "properties": {}}, "caveats": ["The potential feels no long-range field, and it sets where the ions near the interface end up, and so the interface's dipole. Melting eight pairs again in r²SCAN moved their mean barriers by up to 0.7 eV, and the standard errors leave that out.", "A stack has a gap if r²SCAN gives it over 0.3 eV at its one k-point. The others are averaged in, and the mean is unsound if they are the majority.", "By our own rule, a cell is partly crystallised if its cations' strongest Bragg peak is over half a perfect crystal's. Glassy ones have 0.15 to 0.4 of it, and some lie between.", "The hybrid's gaps of these glasses can miss those of real films by about 2 eV either way. Silica's is 9.9 eV against a measured 8.9 (Afanas'ev and Stesmans, 2000)."], "against_photoemission": "This very pair wasn't compared. In the check's Al₂Hf₂O₇ on Si, the insulator's conduction edge over the channel's valence edge is 0.76 eV below one group's measured value, and the barrier for holes is 1.77 eV above one group's measured value. In the check's AlLaO₃ on Si, the insulator's conduction edge over the channel's valence edge is within 0.1 eV of one group's measured value, and the barrier for holes is 0.36 eV above what follows from that group's gap of the insulator. In the check's HfO₂ on Si, the insulator's conduction edge over the channel's valence edge is 0.65 eV below the median of 3 series of measurements (whose values span 0.1 eV), and the barrier for holes is 1.12 eV above the median of 6 series of measurements (whose values span 0.6 eV). In the check's Hf₀.₇Si₀.₃O₂ on Si, the insulator's conduction edge over the channel's valence edge is 0.37 eV below the median of 2 series of measurements (whose values span 0.5 eV), and the barrier for holes is 1.20 eV above the median of 2 series of measurements (whose values span 0.6 eV). In the check's Hf₀.₉Si₀.₁O₂ on Si, the insulator's conduction edge over the channel's valence edge is 0.25 eV below one group's measured value, and the barrier for holes is 0.63 eV above one group's measured value. In the check's LaLuO₃ on Si, the insulator's conduction edge over the channel's valence edge is 0.12 eV below one group's measured value, and the barrier for holes is 0.21 eV above what follows from that group's gap of the insulator. In the check's LaScO₃ on Si, the insulator's conduction edge over the channel's valence edge is 0.18 eV below one group's measured value, and the barrier for holes is within 0.1 eV of what follows from that group's gap of the insulator. This design may miss by another amount.", "this_stack": {"electron_barrier_ev": 1.408, "hole_barrier_ev": 3.445, "r2scan_gap_at_one_k_point_ev": 0.15}, "mean_of_all_stacks": {"electron_barrier_ev": 1.914, "hole_barrier_ev": 2.938, "percent_with_a_gap": 90.0}, "partly_crystallised": false, "strongest_bragg_peak_of_the_cations": 0.371, "mean_atom_of_the_channel_faces": {"bonds_to_insulator_anions": 2.062, "bonds_to_insulator_cations": 0.0, "bonds_along_the_face": 0.0, "share_with_under_four_bonds": 0.0}, "largest_force_left_ev_angstrom": 0.09, "quench_ps": 14.1, "structure_from_learned_potential": {"lattice_angstrom": [[10.99, 0.0, 0.0], [0.0, 10.99, 0.0], [0.0, 0.0, 31.069]], "sites_fractional": [["Si", 0.9882, 0.9779, 0.4373], ["Si", 0.2931, 0.264, 0.4427], ["Si", 0.026, 0.5104, 0.4513], ["Si", 0.227, 0.7249, 0.4462], ["Si", 0.5281, 0.0148, 0.4396], ["Si", 0.7372, 0.2191, 0.4375], ["Si", 0.496, 0.4807, 0.4452], ["Si", 0.7765, 0.771, 0.4433], ["Ge", 0.1315, 0.3699, 0.4041], ["Si", 0.3866, 0.124, 0.3971], ["Ge", 0.1261, 0.8602, 0.3972], ["Si", 0.3797, 0.6241, 0.4036], ["Ge", 0.6265, 0.3693, 0.3984], ["Si", 0.882, 0.1209, 0.3951], ["Ge", 0.6304, 0.8673, 0.3973], ["Si", 0.8842, 0.619, 0.4039], ["Si", 0.0048, 0.2532, 0.3549], ["Ge", 0.2513, 0.9989, 0.3548], ["Si", 0.9953, 0.7426, 0.3537], ["Ge", 0.2525, 0.5009, 0.3561], ["Si", 0.5018, 0.25, 0.3521], ["Ge", 0.7513, 0.9995, 0.3517], ["Si", 0.4966, 0.7461, 0.3552], ["Ge", 0.7543, 0.5023, 0.3559], ["Si", 0.1236, 0.1264, 0.3095], ["Si", 0.3764, 0.3736, 0.3095], ["Si", 0.1236, 0.6264, 0.3095], ["Si", 0.3764, 0.8736, 0.3095], ["Si", 0.6236, 0.1264, 0.3095], ["Si", 0.8764, 0.3736, 0.3095], ["Si", 0.6236, 0.6264, 0.3095], ["Si", 0.8764, 0.8736, 0.3095], ["Si", 0.9986, 0.0014, 0.2663], ["Si", 0.2514, 0.2486, 0.2663], ["Si", 0.9986, 0.5014, 0.2663], ["Si", 0.2514, 0.7486, 0.2663], ["Si", 0.4986, 0.0014, 0.2663], ["Si", 0.7514, 0.2486, 0.2663], ["Si", 0.4986, 0.5014, 0.2663], ["Si", 0.7514, 0.7486, 0.2663], ["Ge", 0.1236, 0.3736, 0.2221], ["Si", 0.3764, 0.1264, 0.2221], ["Ge", 0.1236, 0.8736, 0.2221], ["Si", 0.3764, 0.6264, 0.2221], ["Ge", 0.6236, 0.3736, 0.2221], ["Si", 0.8764, 0.1264, 0.2221], ["Ge", 0.6236, 0.8736, 0.2221], ["Si", 0.8764, 0.6264, 0.2221], ["Si", 0.9986, 0.2486, 0.1769], ["Ge", 0.2514, 0.0014, 0.1769], ["Si", 0.9986, 0.7486, 0.1769], ["Ge", 0.2514, 0.5014, 0.1769], ["Si", 0.4986, 0.2486, 0.1769], ["Ge", 0.7514, 0.0014, 0.1769], ["Si", 0.4986, 0.7486, 0.1769], ["Ge", 0.7514, 0.5014, 0.1769], ["Si", 0.1236, 0.1264, 0.1327], ["Si", 0.3764, 0.3736, 0.1327], ["Si", 0.1236, 0.6264, 0.1327], ["Si", 0.3764, 0.8736, 0.1327], ["Si", 0.6236, 0.1264, 0.1327], ["Si", 0.8764, 0.3736, 0.1327], ["Si", 0.6236, 0.6264, 0.1327], ["Si", 0.8764, 0.8736, 0.1327], ["Si", 0.9983, 0.0001, 0.0876], ["Si", 0.256, 0.2465, 0.0884], ["Si", 0.9982, 0.4971, 0.0876], ["Si", 0.248, 0.7504, 0.0872], ["Si", 0.4918, 0.0086, 0.0904], ["Si", 0.7484, 0.2529, 0.0901], ["Si", 0.4991, 0.5024, 0.0871], ["Si", 0.7525, 0.7466, 0.0875], ["Ge", 0.1373, 0.3747, 0.043], ["Si", 0.3825, 0.1349, 0.0406], ["Ge", 0.1088, 0.8631, 0.0397], ["Si", 0.3794, 0.632, 0.0423], ["Ge", 0.6285, 0.3761, 0.0427], ["Si", 0.8713, 0.1312, 0.0467], ["Ge", 0.6142, 0.878, 0.0495], ["Si", 0.8787, 0.6193, 0.0415], ["Si", 0.956, 0.2363, 0.9896], ["Ge", 0.2626, 0.9828, 0.001], ["Si", 0.0074, 0.7102, 0.9912], ["Ge", 0.2383, 0.5241, 0.9969], ["Si", 0.5292, 0.2426, 0.9954], ["Ge", 0.7204, 0.0225, 0.0057], ["Si", 0.4835, 0.7782, 0.0019], ["Ge", 0.7742, 0.4786, 0.9927], ["La", 0.4481, 0.3424, 0.5402], ["O", 0.911, 0.8361, 0.6997], ["La", 0.1751, 0.1293, 0.824], ["O", 0.1427, 0.8974, 0.6916], ["O", 0.2753, 0.1983, 0.4885], ["O", 0.9219, 0.0982, 0.7006], ["La", 0.717, 0.0383, 0.7212], ["La", 0.0675, 0.4961, 0.5805], ["O", 0.0032, 0.9807, 0.8478], ["O", 0.6174, 0.1309, 0.9804], ["O", 0.1447, 0.8844, 0.7748], ["O", 0.9222, 0.6124, 0.7309], ["O", 0.832, 0.3798, 0.7481], ["O", 0.1702, 0.648, 0.6998], ["O", 0.3719, 0.1489, 0.8623], ["Hf", 0.9683, 0.2465, 0.7471], ["O", 0.3571, 0.6871, 0.9051], ["O", 0.5764, 0.6789, 0.6357], ["La", 0.6407, 0.6406, 0.554], ["O", 0.2764, 0.4704, 0.9435], ["O", 0.1238, 0.6278, 0.9739], ["La", 0.5647, 0.899, 0.6294], ["O", 0.8404, 0.3201, 0.6516], ["O", 0.7575, 0.9458, 0.9566], ["O", 0.7838, 0.8951, 0.8754], ["O", 0.9287, 0.7512, 0.9498], ["O", 0.4769, 0.5929, 0.763], ["Hf", 0.8743, 0.4642, 0.69], ["La", 0.0375, 0.5132, 0.7934], ["La", 0.8381, 0.6341, 0.8758], ["O", 0.2103, 0.9603, 0.5518], ["Hf", 0.5561, 0.682, 0.8154], ["O", 0.7281, 0.5224, 0.9396], ["O", 0.6396, 0.1107, 0.4546], ["La", 0.9388, 0.3186, 0.8901], ["La", 0.3293, 0.8551, 0.7355], ["O", 0.2611, 0.7987, 0.4897], ["O", 0.4399, 0.7516, 0.5635], ["La", 0.9097, 0.1315, 0.6247], ["O", 0.0589, 0.8231, 0.6135], ["O", 0.1787, 0.4317, 0.6401], ["O", 0.8777, 0.8836, 0.4565], ["Hf", 0.2301, 0.4771, 0.7006], ["La", 0.1133, 0.1646, 0.5333], ["O", 0.0272, 0.2976, 0.805], ["O", 0.584, 0.2016, 0.7147], ["O", 0.3753, 0.865, 0.9788], ["O", 0.1237, 0.2245, 0.8864], ["O", 0.3957, 0.025, 0.6921], ["O", 0.9567, 0.5781, 0.6445], ["O", 0.1345, 0.7862, 0.8982], ["Hf", 0.3815, 0.4546, 0.8035], ["O", 0.052, 0.0206, 0.4812], ["O", 0.8228, 0.5321, 0.5567], ["O", 0.3891, 0.3759, 0.4566], ["O", 0.2216, 0.0077, 0.9439], ["La", 0.2468, 0.9545, 0.6297], ["O", 0.6624, 0.7633, 0.7209], ["Hf", 0.3057, 0.8618, 0.9094], ["O", 0.5207, 0.5156, 0.843], ["La", 0.7011, 0.3194, 0.8037], ["La", 0.7396, 0.9725, 0.5212], ["O", 0.2739, 0.923, 0.85], ["O", 0.7256, 0.6665, 0.801], ["O", 0.8863, 0.3633, 0.9747], ["O", 0.6835, 0.8534, 0.5717], ["O", 0.4526, 0.3051, 0.7816], ["Hf", 0.0237, 0.9657, 0.7329], ["O", 0.1434, 0.1442, 0.6178], ["O", 0.1224, 0.6246, 0.463], ["O", 0.6705, 0.303, 0.5646], ["O", 0.6232, 0.7058, 0.8794], ["O", 0.8198, 0.1537, 0.7747], ["O", 0.798, 0.265, 0.4816], ["O", 0.4864, 0.9301, 0.8944], ["O", 0.1077, 0.1217, 0.7506], ["O", 0.1977, 0.6516, 0.8282], ["O", 0.3731, 0.7934, 0.6554], ["O", 0.0319, 0.5239, 0.8804], ["O", 0.9577, 0.7182, 0.8132], ["Hf", 0.6408, 0.8588, 0.9152], ["O", 0.3976, 0.5414, 0.675], ["Hf", 0.8208, 0.3643, 0.5357], ["O", 0.4324, 0.9905, 0.5831], ["O", 0.3638, 0.0573, 0.7771], ["Hf", 0.4112, 0.1786, 0.7297], ["Hf", 0.8133, 0.0287, 0.829], ["O", 0.7196, 0.7569, 0.491], ["La", 0.624, 0.2974, 0.6427], ["O", 0.9846, 0.4501, 0.4962], ["Hf", 0.2644, 0.2773, 0.6264], ["Hf", 0.2028, 0.5785, 0.8903], ["La", 0.0511, 0.8409, 0.5398], ["Hf", 0.1077, 0.8134, 0.8322], ["O", 0.4712, 0.5072, 0.5822], ["O", 0.8625, 0.9238, 0.7724], ["O", 0.7058, 0.0767, 0.6458], ["O", 0.4925, 0.9596, 0.4871], ["La", 0.2918, 0.2416, 0.9239], ["O", 0.2364, 0.4607, 0.765], ["O", 0.8027, 0.1861, 0.8586], ["O", 0.6297, 0.0392, 0.8138], ["O", 0.8199, 0.4491, 0.8425], ["O", 0.2143, 0.6401, 0.5859], ["O", 0.1003, 0.2717, 0.9965], ["La", 0.5152, 0.5376, 0.9217], ["Hf", 0.3767, 0.6379, 0.6141], ["Hf", 0.3777, 0.8938, 0.5323], ["O", 0.2316, 0.3334, 0.5646], ["O", 0.4689, 0.8358, 0.801], ["Hf", 0.0329, 0.7307, 0.6685], ["O", 0.4847, 0.321, 0.954], ["O", 0.31, 0.2911, 0.6932], ["La", 0.969, 0.9518, 0.9252], ["O", 0.5549, 0.5077, 0.492], ["O", 0.4361, 0.2524, 0.6101], ["O", 0.9456, 0.1503, 0.9479], ["O", 0.0451, 0.3922, 0.7135], ["O", 0.683, 0.49, 0.6872], ["Hf", 0.5638, 0.6173, 0.6962], ["O", 0.9211, 0.0032, 0.5565], ["Hf", 0.4561, 0.0082, 0.8317], ["O", 0.9545, 0.2853, 0.5667], ["O", 0.288, 0.4383, 0.8596], ["O", 0.5687, 0.7373, 0.9611], ["Hf", 0.8258, 0.7462, 0.7555]]}, "structure_after_r2scan": {"lattice_angstrom": [[10.99, 0.0, 0.0], [0.0, 10.99, 0.0], [0.0, 0.0, 31.069]], "sites_fractional": [["Si", 0.9852, 0.9829, 0.4373], ["Si", 0.2927, 0.2696, 0.4432], ["Si", 0.0253, 0.5143, 0.4518], ["Si", 0.2246, 0.7284, 0.4471], ["Si", 0.5256, 0.0204, 0.4388], ["Si", 0.7354, 0.224, 0.4376], ["Si", 0.4945, 0.4857, 0.4447], ["Si", 0.7765, 0.7744, 0.4435], ["Ge", 0.1286, 0.3717, 0.4048], ["Si", 0.3839, 0.1284, 0.3974], ["Ge", 0.1239, 0.8634, 0.398], ["Si", 0.3799, 0.6305, 0.4045], ["Ge", 0.6257, 0.3736, 0.3984], ["Si", 0.8802, 0.1253, 0.3956], ["Ge", 0.6298, 0.8709, 0.3978], ["Si", 0.885, 0.6226, 0.4047], ["Si", 0.0048, 0.2538, 0.3545], ["Ge", 0.2516, 0.0002, 0.3546], ["Si", 0.9961, 0.744, 0.3535], ["Ge", 0.2541, 0.5029, 0.3565], ["Si", 0.5022, 0.2513, 0.352], ["Ge", 0.7525, 0.0016, 0.3516], ["Si", 0.4975, 0.7483, 0.3548], ["Ge", 0.7562, 0.5049, 0.3555], ["Si", 0.1236, 0.1264, 0.3095], ["Si", 0.3764, 0.3736, 0.3095], ["Si", 0.1236, 0.6264, 0.3095], ["Si", 0.3764, 0.8736, 0.3095], ["Si", 0.6236, 0.1264, 0.3095], ["Si", 0.8764, 0.3736, 0.3095], ["Si", 0.6236, 0.6264, 0.3095], ["Si", 0.8764, 0.8736, 0.3095], ["Si", 0.9986, 0.0014, 0.2663], ["Si", 0.2514, 0.2486, 0.2663], ["Si", 0.9986, 0.5014, 0.2663], ["Si", 0.2514, 0.7486, 0.2663], ["Si", 0.4986, 0.0014, 0.2663], ["Si", 0.7514, 0.2486, 0.2663], ["Si", 0.4986, 0.5014, 0.2663], ["Si", 0.7514, 0.7486, 0.2663], ["Ge", 0.1236, 0.3736, 0.2221], ["Si", 0.3764, 0.1264, 0.2221], ["Ge", 0.1236, 0.8736, 0.2221], ["Si", 0.3764, 0.6264, 0.2221], ["Ge", 0.6236, 0.3736, 0.2221], ["Si", 0.8764, 0.1264, 0.2221], ["Ge", 0.6236, 0.8736, 0.2221], ["Si", 0.8764, 0.6264, 0.2221], ["Si", 0.9986, 0.2486, 0.1769], ["Ge", 0.2514, 0.0014, 0.1769], ["Si", 0.9986, 0.7486, 0.1769], ["Ge", 0.2514, 0.5014, 0.1769], ["Si", 0.4986, 0.2486, 0.1769], ["Ge", 0.7514, 0.0014, 0.1769], ["Si", 0.4986, 0.7486, 0.1769], ["Ge", 0.7514, 0.5014, 0.1769], ["Si", 0.1236, 0.1264, 0.1327], ["Si", 0.3764, 0.3736, 0.1327], ["Si", 0.1236, 0.6264, 0.1327], ["Si", 0.3764, 0.8736, 0.1327], ["Si", 0.6236, 0.1264, 0.1327], ["Si", 0.8764, 0.3736, 0.1327], ["Si", 0.6236, 0.6264, 0.1327], ["Si", 0.8764, 0.8736, 0.1327], ["Si", 0.9964, 0.0012, 0.0881], ["Si", 0.255, 0.2478, 0.0889], ["Si", 0.9946, 0.4998, 0.088], ["Si", 0.2457, 0.7528, 0.0877], ["Si", 0.49, 0.0105, 0.0911], ["Si", 0.7469, 0.2544, 0.0908], ["Si", 0.4972, 0.5039, 0.0878], ["Si", 0.7514, 0.7481, 0.0881], ["Ge", 0.1334, 0.3744, 0.0444], ["Si", 0.3797, 0.1358, 0.0418], ["Ge", 0.1043, 0.8635, 0.0403], ["Si", 0.376, 0.6334, 0.0439], ["Ge", 0.6245, 0.3768, 0.0441], ["Si", 0.8704, 0.1326, 0.0483], ["Ge", 0.6113, 0.8785, 0.0507], ["Si", 0.8752, 0.6221, 0.0426], ["Si", 0.9537, 0.2396, 0.9913], ["Ge", 0.2576, 0.9862, 0.0031], ["Si", 0.0027, 0.7132, 0.992], ["Ge", 0.2319, 0.5267, 0.9992], ["Si", 0.5249, 0.2433, 0.9971], ["Ge", 0.7171, 0.0246, 0.0075], ["Si", 0.4775, 0.7815, 0.0037], ["Ge", 0.7702, 0.4804, 0.9947], ["La", 0.4364, 0.3552, 0.5404], ["O", 0.9262, 0.818, 0.7017], ["La", 0.1661, 0.1305, 0.8248], ["O", 0.1469, 0.9061, 0.6907], ["O", 0.2756, 0.2112, 0.491], ["O", 0.915, 0.0948, 0.7007], ["La", 0.7085, 0.0451, 0.7222], ["La", 0.0489, 0.5033, 0.5829], ["O", 0.996, 0.9821, 0.8483], ["O", 0.6154, 0.1335, 0.9822], ["O", 0.1397, 0.8864, 0.7753], ["O", 0.8965, 0.5954, 0.7395], ["O", 0.8151, 0.367, 0.7447], ["O", 0.1631, 0.6561, 0.7043], ["O", 0.364, 0.1539, 0.8631], ["Hf", 0.9611, 0.2469, 0.7474], ["O", 0.3486, 0.6927, 0.9081], ["O", 0.5627, 0.6835, 0.6359], ["La", 0.6271, 0.6473, 0.553], ["O", 0.2738, 0.475, 0.9461], ["O", 0.1167, 0.6272, 0.9746], ["La", 0.5588, 0.9071, 0.6289], ["O", 0.8368, 0.3235, 0.652], ["O", 0.7513, 0.947, 0.9582], ["O", 0.7749, 0.897, 0.8768], ["O", 0.9241, 0.7543, 0.9506], ["O", 0.4745, 0.5981, 0.7642], ["Hf", 0.8663, 0.4687, 0.691], ["La", 0.0305, 0.5161, 0.7954], ["La", 0.8293, 0.6389, 0.8759], ["O", 0.205, 0.9791, 0.5509], ["Hf", 0.5476, 0.6882, 0.8173], ["O", 0.7204, 0.5227, 0.942], ["O", 0.6363, 0.1166, 0.455], ["La", 0.9286, 0.3205, 0.8906], ["La", 0.3253, 0.8622, 0.7353], ["O", 0.2566, 0.8035, 0.4911], ["O", 0.4161, 0.7671, 0.5667], ["La", 0.9056, 0.1309, 0.6242], ["O", 0.0407, 0.8713, 0.6136], ["O", 0.1636, 0.4412, 0.6428], ["O", 0.8772, 0.8874, 0.4585], ["Hf", 0.2201, 0.4848, 0.703], ["La", 0.1011, 0.1861, 0.5306], ["O", 0.0156, 0.3007, 0.8056], ["O", 0.5789, 0.2117, 0.7179], ["O", 0.37, 0.869, 0.981], ["O", 0.114, 0.2273, 0.8871], ["O", 0.3993, 0.0364, 0.6929], ["O", 0.9501, 0.5906, 0.6473], ["O", 0.1278, 0.7924, 0.8997], ["Hf", 0.375, 0.4596, 0.8061], ["O", 0.0486, 0.0315, 0.481], ["O", 0.8159, 0.5432, 0.5575], ["O", 0.3866, 0.3832, 0.4569], ["O", 0.2169, 0.0123, 0.9462], ["La", 0.2453, 0.9746, 0.6287], ["O", 0.658, 0.7699, 0.7197], ["Hf", 0.2988, 0.8685, 0.9112], ["O", 0.5158, 0.5198, 0.8446], ["La", 0.6928, 0.3185, 0.8028], ["La", 0.7266, 0.9762, 0.518], ["O", 0.2661, 0.9295, 0.8514], ["O", 0.7166, 0.6884, 0.8037], ["O", 0.8841, 0.3672, 0.9771], ["O", 0.6707, 0.8573, 0.5702], ["O", 0.4455, 0.3109, 0.7841], ["Hf", 0.0202, 0.9623, 0.7318], ["O", 0.1362, 0.1583, 0.6184], ["O", 0.1256, 0.6238, 0.4647], ["O", 0.6572, 0.3233, 0.5653], ["O", 0.6142, 0.7094, 0.8817], ["O", 0.8157, 0.1528, 0.7765], ["O", 0.7919, 0.2698, 0.4829], ["O", 0.4799, 0.9365, 0.8959], ["O", 0.0985, 0.1215, 0.7519], ["O", 0.1929, 0.6545, 0.831], ["O", 0.3705, 0.8085, 0.6584], ["O", 0.0239, 0.5268, 0.883], ["O", 0.9532, 0.7223, 0.8151], ["Hf", 0.632, 0.8623, 0.917], ["O", 0.3874, 0.5522, 0.6773], ["Hf", 0.8091, 0.3754, 0.5354], ["O", 0.429, 0.0042, 0.5827], ["O", 0.3578, 0.0649, 0.7777], ["Hf", 0.4049, 0.1878, 0.7308], ["Hf", 0.8061, 0.0272, 0.8291], ["O", 0.717, 0.7579, 0.4911], ["La", 0.62, 0.2988, 0.6435], ["O", 0.9815, 0.4543, 0.4971], ["Hf", 0.2541, 0.2929, 0.6269], ["Hf", 0.1946, 0.5843, 0.8934], ["La", 0.0391, 0.8652, 0.5395], ["Hf", 0.1035, 0.8168, 0.8332], ["O", 0.4434, 0.5254, 0.5806], ["O", 0.8572, 0.9263, 0.7712], ["O", 0.6976, 0.0838, 0.6465], ["O", 0.4887, 0.967, 0.487], ["La", 0.2839, 0.2489, 0.9242], ["O", 0.231, 0.4669, 0.7672], ["O", 0.7964, 0.1827, 0.8599], ["O", 0.6219, 0.0424, 0.8137], ["O", 0.8097, 0.4528, 0.8426], ["O", 0.1803, 0.6714, 0.6075], ["O", 0.099, 0.2722, 0.9969], ["La", 0.5077, 0.5413, 0.9228], ["Hf", 0.3646, 0.6537, 0.618], ["Hf", 0.3683, 0.9085, 0.5317], ["O", 0.217, 0.3519, 0.5659], ["O", 0.4573, 0.84, 0.8033], ["Hf", 0.0523, 0.7398, 0.6609], ["O", 0.4786, 0.3204, 0.9557], ["O", 0.3022, 0.2998, 0.6943], ["La", 0.9605, 0.9561, 0.9251], ["O", 0.551, 0.5129, 0.4924], ["O", 0.4258, 0.2689, 0.611], ["O", 0.9394, 0.1535, 0.9496], ["O", 0.0368, 0.398, 0.7165], ["O", 0.6753, 0.4953, 0.6862], ["Hf", 0.5578, 0.6226, 0.6966], ["O", 0.9045, 0.0257, 0.5542], ["Hf", 0.4481, 0.0134, 0.8326], ["O", 0.9421, 0.3007, 0.5682], ["O", 0.284, 0.4432, 0.8628], ["O", 0.561, 0.7396, 0.9627], ["Hf", 0.8198, 0.7481, 0.7548]]}, "definitions": "The barrier for holes is the channel's valence edge less the insulator's, and that for electrons is the insulator's conduction edge less the channel's. By our own rule, the glass's valence edge passes over one filled level for every 20 anions, which in oxides usually puts it 0.2 to 0.7 eV under the highest, and with nitrogen can put it further. Its conduction edge passes over up to as many empty levels that are spread over fewer than ten atoms.", "run_times": ["r²SCAN and HSE06 on the channel's crystal in our DFT code (8 atoms): 120 s on 16 vCPUs (Intel Xeon).", "melt, quench and vibrations of the glass with PET-MAD, 6 runs (99 atoms): 818 to 2,254 s each on 4 vCPUs (AMD EPYC, Intel Xeon).", "r²SCAN relaxation of the glass in our DFT code, 6 runs (99 atoms): 129 to 934 s each on 16 vCPUs (AMD EPYC, Intel Xeon).", "levels of the glass in our DFT code, once with HSE06 and twice with dielectric-dependent PBE0, 6 runs (99 atoms): 466 to 1,230 s each on 16 vCPUs (AMD EPYC, Intel Xeon).", "melt and quench of the insulator on the channel with PET-MAD, 10 runs (214 atoms): 707 to 1,330 s each on 16 vCPUs (AMD EPYC, Intel Xeon).", "r²SCAN relaxation of the stack in our DFT code, 10 runs (214 atoms): 300 to 635 s each on 16 vCPUs (AMD EPYC, Intel Xeon)."]}